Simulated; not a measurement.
{"formula": "CoCO3", "space_group": "R-3c", "property": "the elastic constants, and the bulk, shear and Young's moduli", "method": {"name": "small strains, starting from the crystal as relaxed in optB86b-vdW", "program": "VASP 6.6.1", "run_in": "optB86b-vdW", "as_run": ["VASP strained the relaxed crystal, in optB86b-vdW."], "by_quantity": ["bulk modulus: optB86b-vdW, Hill's mean"], "in_general": "The cell is strained slightly along each independent direction, its atoms are relaxed, and the elastic constants are read from the stresses, in the ground state's own method and magnetic order. The moduli are Hill's means for a dense polycrystal at 0 K. They say how a perfect crystal gives at first, and nothing of when it yields or breaks. Our DFT code, VASP or ABINIT gives the forces and stresses, and our own scripts fit the constants to them. Outside our DFT code they also relax the atoms, and they correct VASP's stress for its cutoff."}, "notes": ["VASP strained the relaxed crystal, in optB86b-vdW."], "structure": {"cell": {"a": 4.658, "c": 14.723}, "sites": [["Co", "6b", 0, 0, 0], ["C", "6a", 0, 0, 0.25], ["O", "18e", 0.2783, 0, 0.25]], "relaxed_in": "optB86b-vdW", "starting_structure": "a measured one from the Crystallography Open Database"}, "values": {"bulk_modulus_in_GPa": 130, "shear_modulus_in_GPa": 57, "Young's_modulus_in_GPa": 149}, "notes_on_the_results": {"notes": ["Elastic constants in GPa (atoms relaxed under strains of about 1%, x along a and y in the plane of a and b): C₁₁ = 248, C₁₂ = 114, C₁₃ = 82.6, C₃₃ = 156, C₄₄ = 51.9, C₁₄ = 14.1.", "A polycrystal, by Hill's mean: bulk modulus 130 GPa, shear modulus 56.9 GPa, Young's modulus 149 GPa, Poisson's ratio 0.31."]}, "run_times": {"this_calculation": ["The learned potential PET-OMat, finite-difference Hessian to precondition DFT's relaxation, 5 runs (10 atoms): 9 to 10 s each on 4 vCPUs (Intel Xeon), summing to 47 s.", "VASP, optB86b-vdW relaxation in a fixed cell for the elastic constants, 5 runs (10 atoms, 13×13×13 k-mesh, spin-polarised): from 9.1 min (2 steps) to 76 min (4 steps) on 16 vCPUs, summing to 4.7 h.", "Together these used 75 vCPU-hours."]}}